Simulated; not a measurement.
{"series": "A film of polar (Pca2₁) Hf₀.₅Zr₀.₅O₂ (001), 8 cation planes thick, at the polar bulk's lattice, between two like electrodes, with W in place of the metal of the electrode's first plane at the top face", "what_changes": "both electrodes", "about": "These values are gathered from the members' own records, and the series may have further members that aren't given here. A pair of members is compared in the methods that have both. The methods disagree on it if two put it in opposite orders, each by more than any stated margin, and it's otherwise too close to tell if one is within that margin. Signs are counted likewise. A percentage is null where the mean size is within the margin. Agreement between methods doesn't show that they're right.", "quantities": [{"quantity": "the electron barrier at the top electrode, with the polarisation pointing towards it, with HSE06's band edges, in eV", "methods_and_checks": ["Each is a shorted, periodic stack at 0 K, relaxed in r²SCAN+rVV10 in VASP from one domain, with interfaces that the learned potential PET-MAD proposed. The other methods are single points on that structure. The electrodes are strained onto the film, by amounts and in cells that can differ between members. An alloy is one ordered arrangement. A stack with an electrode of pure Fe, Co or Ni has collinear spin, and any other has no spin, even if it's magnetic. A barrier is the distance from the Fermi level to the film's band edge, extrapolated to its outermost cations along the straight line of the electrostatic potential at its middle's atoms, whose slope is the field. In a polar (001) fluorite that line is fitted with a tail from each face, which falls to 31% a plane, so its field is the one that the middle would have without the faces' distortions. The values with HSE06's edges are r²SCAN+rVV10's, moved by HSE06's shift of the edge in the film's bulk, so for one bulk their changes are r²SCAN+rVV10's own. These ideal interfaces miss our marks against measured ones, which are rough, oxidised and full of defects. Our 52 barriers with HSE06's edges are a mean of 0.6 eV (28%) off, counting three that we couldn't calculate as wholly wrong, and their changes between electrodes 0.47 eV (94%), with 71% of signs right. In GaN the Fermi level always came out too near the valence band, by up to 1.2 eV. In our own tests, HSE06 in the whole stack differed from its edges alone by a mean of 0.15 eV, and by up to 0.7 (25%). An electrode twice as thick moved two stacks' barriers by up to 0.07 eV (3%), and Quantum ESPRESSO matched VASP's PBEsol barriers to a mean of 0.01 eV (under 1%). Faces of nearly the same energy can have very different barriers, and the search can miss a lower one. Between HfO₂, Hf₀.₅Zr₀.₅O₂ and ZrO₂ on one electrode, beyond the usual shift between those films, 30% of the barriers differed by over 0.25 eV (14% of their mean), and the worst by 2.5 eV, which can reverse the change on switching. So such a difference may come from the face that was found, and not from the film or electrode."], "members": [{"member": "Mo(110)", "note": "Its cell has 79 Å², with an electrode strained by up to 3%.", "HSE06's edges on r²SCAN+rVV10's line-up": 2.43}, {"member": "Ti-ended TiN(111)", "note": "Its cell has 79 Å², with an electrode strained by up to 1%. The film is reconstructed at the face that the polarisation points towards, which can move a barrier by several tenths of an eV.", "HSE06's edges on r²SCAN+rVV10's line-up": 2.02}]}, {"quantity": "the electron barrier at the top electrode, with the polarisation pointing towards it, in eV", "methods_and_checks": ["Each is a shorted, periodic stack at 0 K, relaxed in r²SCAN+rVV10 in VASP from one domain, with interfaces that the learned potential PET-MAD proposed. The other methods are single points on that structure. The electrodes are strained onto the film, by amounts and in cells that can differ between members. An alloy is one ordered arrangement. A stack with an electrode of pure Fe, Co or Ni has collinear spin, and any other has no spin, even if it's magnetic. A barrier is the distance from the Fermi level to the film's band edge, extrapolated to its outermost cations along the straight line of the electrostatic potential at its middle's atoms, whose slope is the field. In a polar (001) fluorite that line is fitted with a tail from each face, which falls to 31% a plane, so its field is the one that the middle would have without the faces' distortions. These ideal interfaces miss our marks against measured ones, which are rough, oxidised and full of defects. Our 52 barriers with HSE06's edges are a mean of 0.6 eV (28%) off, counting three that we couldn't calculate as wholly wrong, and their changes between electrodes 0.47 eV (94%), with 71% of signs right. In GaN the Fermi level always came out too near the valence band, by up to 1.2 eV. In our own tests, HSE06 in the whole stack differed from its edges alone by a mean of 0.15 eV, and by up to 0.7 (25%). An electrode twice as thick moved two stacks' barriers by up to 0.07 eV (3%), and Quantum ESPRESSO matched VASP's PBEsol barriers to a mean of 0.01 eV (under 1%). Faces of nearly the same energy can have very different barriers, and the search can miss a lower one. Between HfO₂, Hf₀.₅Zr₀.₅O₂ and ZrO₂ on one electrode, beyond the usual shift between those films, 30% of the barriers differed by over 0.25 eV (14% of their mean), and the worst by 2.5 eV, which can reverse the change on switching. So such a difference may come from the face that was found, and not from the film or electrode."], "members": [{"member": "Mo(110)", "note": "Its cell has 79 Å², with an electrode strained by up to 3%.", "r²SCAN+rVV10": 2.0, "PBEsol": 1.73, "LDA": 1.67, "RPBE": 1.8, "TASK": 2.36}, {"member": "Ti-ended TiN(111)", "note": "Its cell has 79 Å², with an electrode strained by up to 1%. The film is reconstructed at the face that the polarisation points towards, which can move a barrier by several tenths of an eV.", "r²SCAN+rVV10": 1.6, "PBEsol": 1.38, "LDA": 1.33, "RPBE": 1.44, "TASK": 1.94}], "agreement": {"margin": 0.05, "all methods": {"on_each_member's_sign": {"agree": 2, "disagree": 0}, "on_each_pair's_order": {"agree": 1, "disagree": 0}}, "PBEsol against r²SCAN+rVV10": {"on_each_member's_sign": {"agree": 2, "disagree": 0}, "on_each_pair's_order": {"agree": 1, "disagree": 0}, "mean_difference": -0.245, "mean_absolute_difference_as_percent_of_the_mean_size": 13.6, "mean_absolute_difference_in_changes_between_members_as_percent_of_their_mean_size": 12.5}, "LDA against r²SCAN+rVV10": {"on_each_member's_sign": {"agree": 2, "disagree": 0}, "on_each_pair's_order": {"agree": 1, "disagree": 0}, "mean_difference": -0.3, "mean_absolute_difference_as_percent_of_the_mean_size": 16.7, "mean_absolute_difference_in_changes_between_members_as_percent_of_their_mean_size": 15.0}, "RPBE against r²SCAN+rVV10": {"on_each_member's_sign": {"agree": 2, "disagree": 0}, "on_each_pair's_order": {"agree": 1, "disagree": 0}, "mean_difference": -0.18, "mean_absolute_difference_as_percent_of_the_mean_size": 10.0, "mean_absolute_difference_in_changes_between_members_as_percent_of_their_mean_size": 10.0}, "TASK against r²SCAN+rVV10": {"on_each_member's_sign": {"agree": 2, "disagree": 0}, "on_each_pair's_order": {"agree": 1, "disagree": 0}, "mean_difference": 0.35, "mean_absolute_difference_as_percent_of_the_mean_size": 19.4, "mean_absolute_difference_in_changes_between_members_as_percent_of_their_mean_size": 5.0}}}, {"quantity": "the electron barrier at the top electrode, with the polarisation pointing away from it, with HSE06's band edges, in eV", "methods_and_checks": ["Each is a shorted, periodic stack at 0 K, relaxed in r²SCAN+rVV10 in VASP from one domain, with interfaces that the learned potential PET-MAD proposed. The other methods are single points on that structure. The electrodes are strained onto the film, by amounts and in cells that can differ between members. An alloy is one ordered arrangement. A stack with an electrode of pure Fe, Co or Ni has collinear spin, and any other has no spin, even if it's magnetic. A barrier is the distance from the Fermi level to the film's band edge, extrapolated to its outermost cations along the straight line of the electrostatic potential at its middle's atoms, whose slope is the field. In a polar (001) fluorite that line is fitted with a tail from each face, which falls to 31% a plane, so its field is the one that the middle would have without the faces' distortions. The values with HSE06's edges are r²SCAN+rVV10's, moved by HSE06's shift of the edge in the film's bulk, so for one bulk their changes are r²SCAN+rVV10's own. These ideal interfaces miss our marks against measured ones, which are rough, oxidised and full of defects. Our 52 barriers with HSE06's edges are a mean of 0.6 eV (28%) off, counting three that we couldn't calculate as wholly wrong, and their changes between electrodes 0.47 eV (94%), with 71% of signs right. In GaN the Fermi level always came out too near the valence band, by up to 1.2 eV. In our own tests, HSE06 in the whole stack differed from its edges alone by a mean of 0.15 eV, and by up to 0.7 (25%). An electrode twice as thick moved two stacks' barriers by up to 0.07 eV (3%), and Quantum ESPRESSO matched VASP's PBEsol barriers to a mean of 0.01 eV (under 1%). Faces of nearly the same energy can have very different barriers, and the search can miss a lower one. Between HfO₂, Hf₀.₅Zr₀.₅O₂ and ZrO₂ on one electrode, beyond the usual shift between those films, 30% of the barriers differed by over 0.25 eV (14% of their mean), and the worst by 2.5 eV, which can reverse the change on switching. So such a difference may come from the face that was found, and not from the film or electrode."], "members": [{"member": "Mo(110)", "note": "Its cell has 79 Å², with an electrode strained by up to 3%.", "HSE06's edges on r²SCAN+rVV10's line-up": 1.94}, {"member": "Ti-ended TiN(111)", "note": "Its cell has 79 Å², with an electrode strained by up to 1%. The film is reconstructed at the face that the polarisation points towards, which can move a barrier by several tenths of an eV.", "HSE06's edges on r²SCAN+rVV10's line-up": 1.75}]}, {"quantity": "the electron barrier at the top electrode, with the polarisation pointing away from it, in eV", "methods_and_checks": ["Each is a shorted, periodic stack at 0 K, relaxed in r²SCAN+rVV10 in VASP from one domain, with interfaces that the learned potential PET-MAD proposed. The other methods are single points on that structure. The electrodes are strained onto the film, by amounts and in cells that can differ between members. An alloy is one ordered arrangement. A stack with an electrode of pure Fe, Co or Ni has collinear spin, and any other has no spin, even if it's magnetic. A barrier is the distance from the Fermi level to the film's band edge, extrapolated to its outermost cations along the straight line of the electrostatic potential at its middle's atoms, whose slope is the field. In a polar (001) fluorite that line is fitted with a tail from each face, which falls to 31% a plane, so its field is the one that the middle would have without the faces' distortions. These ideal interfaces miss our marks against measured ones, which are rough, oxidised and full of defects. Our 52 barriers with HSE06's edges are a mean of 0.6 eV (28%) off, counting three that we couldn't calculate as wholly wrong, and their changes between electrodes 0.47 eV (94%), with 71% of signs right. In GaN the Fermi level always came out too near the valence band, by up to 1.2 eV. In our own tests, HSE06 in the whole stack differed from its edges alone by a mean of 0.15 eV, and by up to 0.7 (25%). An electrode twice as thick moved two stacks' barriers by up to 0.07 eV (3%), and Quantum ESPRESSO matched VASP's PBEsol barriers to a mean of 0.01 eV (under 1%). Faces of nearly the same energy can have very different barriers, and the search can miss a lower one. Between HfO₂, Hf₀.₅Zr₀.₅O₂ and ZrO₂ on one electrode, beyond the usual shift between those films, 30% of the barriers differed by over 0.25 eV (14% of their mean), and the worst by 2.5 eV, which can reverse the change on switching. So such a difference may come from the face that was found, and not from the film or electrode."], "members": [{"member": "Mo(110)", "note": "Its cell has 79 Å², with an electrode strained by up to 3%.", "r²SCAN+rVV10": 1.52, "PBEsol": 1.28, "LDA": 1.22, "RPBE": 1.34, "TASK": 1.83}, {"member": "Ti-ended TiN(111)", "note": "Its cell has 79 Å², with an electrode strained by up to 1%. The film is reconstructed at the face that the polarisation points towards, which can move a barrier by several tenths of an eV.", "r²SCAN+rVV10": 1.33, "PBEsol": 1.12, "LDA": 1.06, "RPBE": 1.18, "TASK": 1.62}], "agreement": {"margin": 0.05, "all methods": {"on_each_member's_sign": {"agree": 2, "disagree": 0}, "on_each_pair's_order": {"agree": 1, "disagree": 0}}, "PBEsol against r²SCAN+rVV10": {"on_each_member's_sign": {"agree": 2, "disagree": 0}, "on_each_pair's_order": {"agree": 1, "disagree": 0}, "mean_difference": -0.225, "mean_absolute_difference_as_percent_of_the_mean_size": 15.8, "mean_absolute_difference_in_changes_between_members_as_percent_of_their_mean_size": 15.8}, "LDA against r²SCAN+rVV10": {"on_each_member's_sign": {"agree": 2, "disagree": 0}, "on_each_pair's_order": {"agree": 1, "disagree": 0}, "mean_difference": -0.285, "mean_absolute_difference_as_percent_of_the_mean_size": 20.0, "mean_absolute_difference_in_changes_between_members_as_percent_of_their_mean_size": 15.8}, "RPBE against r²SCAN+rVV10": {"on_each_member's_sign": {"agree": 2, "disagree": 0}, "on_each_pair's_order": {"agree": 1, "disagree": 0}, "mean_difference": -0.165, "mean_absolute_difference_as_percent_of_the_mean_size": 11.6, "mean_absolute_difference_in_changes_between_members_as_percent_of_their_mean_size": 15.8}, "TASK against r²SCAN+rVV10": {"on_each_member's_sign": {"agree": 2, "disagree": 0}, "on_each_pair's_order": {"agree": 1, "disagree": 0}, "mean_difference": 0.3, "mean_absolute_difference_as_percent_of_the_mean_size": 21.1, "mean_absolute_difference_in_changes_between_members_as_percent_of_their_mean_size": 10.5}}}, {"quantity": "the upward polarisation in the film's middle, as a share of the bulk's at the same strain, after relaxing from the upward state", "methods_and_checks": ["Each is a shorted, periodic stack at 0 K, relaxed in r²SCAN+rVV10 in VASP from one domain, with interfaces that the learned potential PET-MAD proposed. The other methods are single points on that structure. The electrodes are strained onto the film, by amounts and in cells that can differ between members. An alloy is one ordered arrangement. A stack with an electrode of pure Fe, Co or Ni has collinear spin, and any other has no spin, even if it's magnetic. The barriers' changes on switching also miss our mark. Eight are a mean of 0.7 eV (130%) from measured ones, which is worse than guessing no change. SrRuO₃'s screening length on BaTiO₃ is 2.1 and 3.4 times two measured ones. An electrode twice as thick moved two stacks' changes by 0.05 eV (14 and 10%). Faces of nearly the same energy can have very different barriers, and the search can miss a lower one. Between HfO₂, Hf₀.₅Zr₀.₅O₂ and ZrO₂ on one electrode, beyond the usual shift between those films, 30% of the barriers differed by over 0.25 eV (14% of their mean), and the worst by 2.5 eV, which can reverse the change on switching. So such a difference may come from the face that was found, and not from the film or electrode."], "members": [{"member": "Mo(110)", "note": "Its cell has 79 Å², with an electrode strained by up to 3%.", "r²SCAN+rVV10": 1.05}, {"member": "Ti-ended TiN(111)", "note": "Its cell has 79 Å², with an electrode strained by up to 1%. The film is reconstructed at the face that the polarisation points towards, which can move a barrier by several tenths of an eV.", "r²SCAN+rVV10": 1.09}]}, {"quantity": "the downward polarisation in the film's middle, as a share of the bulk's at the same strain, after relaxing from the downward state", "methods_and_checks": ["Each is a shorted, periodic stack at 0 K, relaxed in r²SCAN+rVV10 in VASP from one domain, with interfaces that the learned potential PET-MAD proposed. The other methods are single points on that structure. The electrodes are strained onto the film, by amounts and in cells that can differ between members. An alloy is one ordered arrangement. A stack with an electrode of pure Fe, Co or Ni has collinear spin, and any other has no spin, even if it's magnetic. The barriers' changes on switching also miss our mark. Eight are a mean of 0.7 eV (130%) from measured ones, which is worse than guessing no change. SrRuO₃'s screening length on BaTiO₃ is 2.1 and 3.4 times two measured ones. An electrode twice as thick moved two stacks' changes by 0.05 eV (14 and 10%). Faces of nearly the same energy can have very different barriers, and the search can miss a lower one. Between HfO₂, Hf₀.₅Zr₀.₅O₂ and ZrO₂ on one electrode, beyond the usual shift between those films, 30% of the barriers differed by over 0.25 eV (14% of their mean), and the worst by 2.5 eV, which can reverse the change on switching. So such a difference may come from the face that was found, and not from the film or electrode."], "members": [{"member": "Mo(110)", "note": "Its cell has 79 Å², with an electrode strained by up to 3%.", "r²SCAN+rVV10": 1.01}, {"member": "Ti-ended TiN(111)", "note": "Its cell has 79 Å², with an electrode strained by up to 1%. The film is reconstructed at the face that the polarisation points towards, which can move a barrier by several tenths of an eV.", "r²SCAN+rVV10": 0.83}]}, {"quantity": "the top electrode's electron barrier with the polarisation pointing away from it, less that with it pointing towards it, in eV", "methods_and_checks": ["Each is a shorted, periodic stack at 0 K, relaxed in r²SCAN+rVV10 in VASP from one domain, with interfaces that the learned potential PET-MAD proposed. The other methods are single points on that structure. The electrodes are strained onto the film, by amounts and in cells that can differ between members. An alloy is one ordered arrangement. A stack with an electrode of pure Fe, Co or Ni has collinear spin, and any other has no spin, even if it's magnetic. A barrier is the distance from the Fermi level to the film's band edge, extrapolated to its outermost cations along the straight line of the electrostatic potential at its middle's atoms, whose slope is the field. In a polar (001) fluorite that line is fitted with a tail from each face, which falls to 31% a plane, so its field is the one that the middle would have without the faces' distortions. A cubic electrode on a perovskite starts from one registry in both polarities, and otherwise each polarity has its own lowest interfaces. A change in their bonding can outweigh the imperfect screening, and reverse the sign. The barriers' changes on switching also miss our mark. Eight are a mean of 0.7 eV (130%) from measured ones, which is worse than guessing no change. SrRuO₃'s screening length on BaTiO₃ is 2.1 and 3.4 times two measured ones. An electrode twice as thick moved two stacks' changes by 0.05 eV (14 and 10%). Faces of nearly the same energy can have very different barriers, and the search can miss a lower one. Between HfO₂, Hf₀.₅Zr₀.₅O₂ and ZrO₂ on one electrode, beyond the usual shift between those films, 30% of the barriers differed by over 0.25 eV (14% of their mean), and the worst by 2.5 eV, which can reverse the change on switching. So such a difference may come from the face that was found, and not from the film or electrode."], "members": [{"member": "Mo(110)", "note": "Its cell has 79 Å², with an electrode strained by up to 3%.", "r²SCAN+rVV10": -0.49, "PBEsol": -0.45, "LDA": -0.45, "RPBE": -0.46, "TASK": -0.53}, {"member": "Ti-ended TiN(111)", "note": "Its cell has 79 Å², with an electrode strained by up to 1%. The film is reconstructed at the face that the polarisation points towards, which can move a barrier by several tenths of an eV.", "r²SCAN+rVV10": -0.27, "PBEsol": -0.26, "LDA": -0.28, "RPBE": -0.27, "TASK": -0.31}], "agreement": {"margin": 0.05, "all methods": {"on_each_member's_sign": {"agree": 2, "disagree": 0}, "on_each_pair's_order": {"agree": 1, "disagree": 0}}, "PBEsol against r²SCAN+rVV10": {"on_each_member's_sign": {"agree": 2, "disagree": 0}, "on_each_pair's_order": {"agree": 1, "disagree": 0}, "mean_difference": 0.025, "mean_absolute_difference_as_percent_of_the_mean_size": 6.6, "mean_absolute_difference_in_changes_between_members_as_percent_of_their_mean_size": 13.6}, "LDA against r²SCAN+rVV10": {"on_each_member's_sign": {"agree": 2, "disagree": 0}, "on_each_pair's_order": {"agree": 1, "disagree": 0}, "mean_difference": 0.015, "mean_absolute_difference_as_percent_of_the_mean_size": 6.6, "mean_absolute_difference_in_changes_between_members_as_percent_of_their_mean_size": 22.7}, "RPBE against r²SCAN+rVV10": {"on_each_member's_sign": {"agree": 2, "disagree": 0}, "on_each_pair's_order": {"agree": 1, "disagree": 0}, "mean_difference": 0.015, "mean_absolute_difference_as_percent_of_the_mean_size": 3.9, "mean_absolute_difference_in_changes_between_members_as_percent_of_their_mean_size": 13.6}, "TASK against r²SCAN+rVV10": {"on_each_member's_sign": {"agree": 2, "disagree": 0}, "on_each_pair's_order": {"agree": 1, "disagree": 0}, "mean_difference": -0.04, "mean_absolute_difference_as_percent_of_the_mean_size": 10.5, "mean_absolute_difference_in_changes_between_members_as_percent_of_their_mean_size": 0.0}}}, {"quantity": "the top electrode's effective screening length, in Å", "methods_and_checks": ["Each is a shorted, periodic stack at 0 K, relaxed in r²SCAN+rVV10 in VASP from one domain, with interfaces that the learned potential PET-MAD proposed. The other methods are single points on that structure. The electrodes are strained onto the film, by amounts and in cells that can differ between members. An alloy is one ordered arrangement. A stack with an electrode of pure Fe, Co or Ni has collinear spin, and any other has no spin, even if it's magnetic. A barrier is the distance from the Fermi level to the film's band edge, extrapolated to its outermost cations along the straight line of the electrostatic potential at its middle's atoms, whose slope is the field. In a polar (001) fluorite that line is fitted with a tail from each face, which falls to 31% a plane, so its field is the one that the middle would have without the faces' distortions. The effective screening length is ε₀ times the barrier's change on switching, over the displacement field's. A cubic electrode on a perovskite starts from one registry in both polarities, and otherwise each polarity has its own lowest interfaces. A change in their bonding can outweigh the imperfect screening, and reverse the sign. The barriers' changes on switching also miss our mark. Eight are a mean of 0.7 eV (130%) from measured ones, which is worse than guessing no change. SrRuO₃'s screening length on BaTiO₃ is 2.1 and 3.4 times two measured ones. An electrode twice as thick moved two stacks' changes by 0.05 eV (14 and 10%). Faces of nearly the same energy can have very different barriers, and the search can miss a lower one. Between HfO₂, Hf₀.₅Zr₀.₅O₂ and ZrO₂ on one electrode, beyond the usual shift between those films, 30% of the barriers differed by over 0.25 eV (14% of their mean), and the worst by 2.5 eV, which can reverse the change on switching. So such a difference may come from the face that was found, and not from the film or electrode."], "members": [{"member": "Mo(110)", "note": "Its cell has 79 Å², with an electrode strained by up to 3%.", "r²SCAN+rVV10": -0.038}, {"member": "Ti-ended TiN(111)", "note": "Its cell has 79 Å², with an electrode strained by up to 1%. The film is reconstructed at the face that the polarisation points towards, which can move a barrier by several tenths of an eV.", "r²SCAN+rVV10": -0.023}]}, {"quantity": "the built-in voltage, as the top's electron barrier less the bottom's at no displacement field, in V", "methods_and_checks": ["Each is a shorted, periodic stack at 0 K, relaxed in r²SCAN+rVV10 in VASP from one domain, with interfaces that the learned potential PET-MAD proposed. The other methods are single points on that structure. The electrodes are strained onto the film, by amounts and in cells that can differ between members. An alloy is one ordered arrangement. A stack with an electrode of pure Fe, Co or Ni has collinear spin, and any other has no spin, even if it's magnetic. A barrier is the distance from the Fermi level to the film's band edge, extrapolated to its outermost cations along the straight line of the electrostatic potential at its middle's atoms, whose slope is the field. In a polar (001) fluorite that line is fitted with a tail from each face, which falls to 31% a plane, so its field is the one that the middle would have without the faces' distortions. The four built-in voltages that we checked against measurements were a mean of 1.3 V (about 190%) off, and two had the wrong sign. Faces of nearly the same energy can have very different barriers, and the search can miss a lower one. Between HfO₂, Hf₀.₅Zr₀.₅O₂ and ZrO₂ on one electrode, beyond the usual shift between those films, 30% of the barriers differed by over 0.25 eV (14% of their mean), and the worst by 2.5 eV, which can reverse the change on switching. So such a difference may come from the face that was found, and not from the film or electrode."], "members": [{"member": "Mo(110)", "note": "Its cell has 79 Å², with an electrode strained by up to 3%.", "r²SCAN+rVV10": 0.17, "PBEsol": 0.16, "LDA": 0.16, "RPBE": 0.16, "TASK": 0.19}, {"member": "Ti-ended TiN(111)", "note": "Its cell has 79 Å², with an electrode strained by up to 1%. The film is reconstructed at the face that the polarisation points towards, which can move a barrier by several tenths of an eV.", "r²SCAN+rVV10": 0.81, "PBEsol": 0.72, "LDA": 0.69, "RPBE": 0.75, "TASK": 0.94}], "agreement": {"margin": 0.05, "all methods": {"on_each_member's_sign": {"agree": 2, "disagree": 0}, "on_each_pair's_order": {"agree": 1, "disagree": 0}}, "PBEsol against r²SCAN+rVV10": {"on_each_member's_sign": {"agree": 2, "disagree": 0}, "on_each_pair's_order": {"agree": 1, "disagree": 0}, "mean_difference": -0.05, "mean_absolute_difference_as_percent_of_the_mean_size": 10.2, "mean_absolute_difference_in_changes_between_members_as_percent_of_their_mean_size": 12.5}, "LDA against r²SCAN+rVV10": {"on_each_member's_sign": {"agree": 2, "disagree": 0}, "on_each_pair's_order": {"agree": 1, "disagree": 0}, "mean_difference": -0.065, "mean_absolute_difference_as_percent_of_the_mean_size": 13.3, "mean_absolute_difference_in_changes_between_members_as_percent_of_their_mean_size": 17.2}, "RPBE against r²SCAN+rVV10": {"on_each_member's_sign": {"agree": 2, "disagree": 0}, "on_each_pair's_order": {"agree": 1, "disagree": 0}, "mean_difference": -0.035, "mean_absolute_difference_as_percent_of_the_mean_size": 7.1, "mean_absolute_difference_in_changes_between_members_as_percent_of_their_mean_size": 7.8}, "TASK against r²SCAN+rVV10": {"on_each_member's_sign": {"agree": 2, "disagree": 0}, "on_each_pair's_order": {"agree": 1, "disagree": 0}, "mean_difference": 0.075, "mean_absolute_difference_as_percent_of_the_mean_size": 15.3, "mean_absolute_difference_in_changes_between_members_as_percent_of_their_mean_size": 17.2}}}, {"quantity": "the energy polarised upwards less downwards, in J/m²", "methods_and_checks": ["Each is a shorted, periodic stack at 0 K, relaxed in r²SCAN+rVV10 in VASP from one domain, with interfaces that the learned potential PET-MAD proposed. The other methods are single points on that structure. The electrodes are strained onto the film, by amounts and in cells that can differ between members. An alloy is one ordered arrangement. A stack with an electrode of pure Fe, Co or Ni has collinear spin, and any other has no spin, even if it's magnetic. These energies have no measured values to be checked against. Faces of nearly the same energy can have very different barriers, and the search can miss a lower one. Between HfO₂, Hf₀.₅Zr₀.₅O₂ and ZrO₂ on one electrode, beyond the usual shift between those films, 30% of the barriers differed by over 0.25 eV (14% of their mean), and the worst by 2.5 eV, which can reverse the change on switching. So such a difference may come from the face that was found, and not from the film or electrode."], "members": [{"member": "Mo(110)", "note": "Its cell has 79 Å², with an electrode strained by up to 3%.", "r²SCAN+rVV10": -0.23, "PBEsol": -0.2, "LDA": -0.18, "RPBE": -0.23}, {"member": "Ti-ended TiN(111)", "note": "Its cell has 79 Å², with an electrode strained by up to 1%. The film is reconstructed at the face that the polarisation points towards, which can move a barrier by several tenths of an eV.", "r²SCAN+rVV10": -1.31, "PBEsol": -1.29, "LDA": -1.13, "RPBE": -1.59}], "agreement": {"margin": 0.03, "all methods": {"on_each_member's_sign": {"agree": 2, "disagree": 0}, "on_each_pair's_order": {"agree": 1, "disagree": 0}}, "PBEsol against r²SCAN+rVV10": {"on_each_member's_sign": {"agree": 2, "disagree": 0}, "on_each_pair's_order": {"agree": 1, "disagree": 0}, "mean_difference": 0.025, "mean_absolute_difference_as_percent_of_the_mean_size": 3.2, "mean_absolute_difference_in_changes_between_members_as_percent_of_their_mean_size": 0.9}, "LDA against r²SCAN+rVV10": {"on_each_member's_sign": {"agree": 2, "disagree": 0}, "on_each_pair's_order": {"agree": 1, "disagree": 0}, "mean_difference": 0.115, "mean_absolute_difference_as_percent_of_the_mean_size": 14.9, "mean_absolute_difference_in_changes_between_members_as_percent_of_their_mean_size": 12.0}, "RPBE against r²SCAN+rVV10": {"on_each_member's_sign": {"agree": 2, "disagree": 0}, "on_each_pair's_order": {"agree": 1, "disagree": 0}, "mean_difference": -0.14, "mean_absolute_difference_as_percent_of_the_mean_size": 18.2, "mean_absolute_difference_in_changes_between_members_as_percent_of_their_mean_size": 25.9}}}]}